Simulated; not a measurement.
{"formula": "Ba3Ir2Sn4", "space_group": "C2/m", "property": "electric field gradients and quadrupole couplings", "method": {"name": "r²SCAN", "program": "dft", "known_error": "These runs use's own PAW data, which differ from the ground state's."}, "notes": ["The gradients are for atoms at rest. Vzz is the tensor's principal value of largest size. A coupling is the size of eQVzz/h, for the isotope's tabulated quadrupole moment Q (Stone, IAEA, INDC(NDS)-0833, 2021). A site's number counts its element's sites in the structure's order.", "Spin–orbit coupling is left out, which can move the gradients at and beside Ir and Sn. In our tests it moved some heavy elements' by next to nothing, and Bi's in Bi₂Se₃ by over half.", "At Ba1, Ba2, Sn1 and Sn2, a coarser mesh of k-points may change the gradient by up to a quarter, or by 0.04 × 10²¹ V/m² where it is small."], "structure": {"cell": {"a": 12.879, "b": 4.735, "c": 9.12, "beta": 102.38}, "sites": [["Ba", "2a", 0, 0, 0], ["Ba", "4i", 0.3969, 0, 0.3103], ["Ir", "4i", 0.2834, 0, 0.6255], ["Sn", "4i", 0.1275, 0, 0.3869], ["Sn", "4i", 0.2876, 0, 0.9168]], "relaxed_in": "r²SCAN", "starting_structure": "a calculated one from the Alexandria database"}, "values": {"sites": {"Ba1": {"Vzz_1e21_V_per_m2": 7.75, "asymmetry": 0.1, "isotope": "137Ba", "quadrupole_coupling_size_MHz": 44.2, "highest_NQR_line_MHz": 22.2}, "Ba2": {"Vzz_1e21_V_per_m2": 8.14, "asymmetry": 0.47, "isotope": "137Ba", "quadrupole_coupling_size_MHz": 46.5, "highest_NQR_line_MHz": 24.1}, "Ir": {"Vzz_1e21_V_per_m2": 10.9, "asymmetry": 0.05, "Vzz_axis": "at 32° to its shortest bond (to Sn)", "isotope": "191Ir", "quadrupole_coupling_size_MHz": 215, "highest_NQR_line_MHz": 107}, "Sn1": {"Vzz_1e21_V_per_m2": 20.9, "asymmetry": 0.1}, "Sn2": {"Vzz_1e21_V_per_m2": -23.3, "asymmetry": 0.65}}}, "ground_state": {"method": "r²SCAN", "program": "dft", "energy_above_hull_meV_per_atom": 56, "magnetic_order": "none"}, "notes_on_the_results": {"notes": ["By Löwdin's projections in the DFT code, Ir's d orbitals hold 8.19 electrons, and dxy + dx²−y² − (dxz + dyz)/2 − dz² is −0.06, with z along the axis of Vzz. These counts move charge from anions to cations, so they compare only between sites with like neighbours, and to about 0.03 electron. A positive imbalance makes Vzz more positive, but uneven p orbitals, which aren't counted, often outweigh it.", "The gradient at Ir is less sure than the known error says."]}, "run_times": {"this_property": ["r²SCAN single point with electric field gradients (9 atoms, 1,620 k-points): 38 s on 16 vCPUs (Intel Xeon).", "r²SCAN single point with electric field gradients on a coarser k-mesh as a check (9 atoms, 768 k-points): 2.0 min on 4 vCPUs (Intel Xeon).", "r²SCAN single point (9 atoms, 384 k-points): 18 s on 16 vCPUs (AMD EPYC).", "Together these used 23 vCPU-minutes."]}}